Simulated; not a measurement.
{"formula": "Tl2CdSnO6", "space_group": "R3", "property": "effective masses", "method": {"name": "r²SCAN without spin–orbit coupling or phonons, as the bare bands' conductivity masses, averaged over each edge's carriers at 300 K", "program": "The DFT code and BoltzTraP2 26.3.1"}, "notes": ["A carrier's mass is the harmonic mean over directions.", "The distance to the next band is the least at one k-point, among the states within 0.1 eV of the edge.", "Spin–orbit coupling on its heavy atoms can change the masses markedly.", "Coordinates of k are in the reciprocal axes of the conventional cell.", "The remaining notes are on the crystal's structure and ground state.", "The gap of an oxide of Zn, Cd, In or tetravalent Sn in r²SCAN is often half the real one."], "caution": "Some of these results are doubtful; see the notes after them.", "structure": {"cell": {"a": 5.654, "c": 14.724}, "sites": [["Tl", "3a", 0, 0, 0], ["Tl", "3a", 0, 0, 0.4949], ["Cd", "3a", 0, 0, 0.2231], ["Sn", "3a", 0, 0, 0.7122], ["O", "9b", 0.0382, 0.3382, 0.7789], ["O", "9b", 0.0546, 0.6709, 0.2851]], "relaxed_in": "r²SCAN", "starting_structure": "a calculated one from the Alexandria database"}, "values": {"electron_mass_mₑ": 0.13, "electron_masses_by_direction_mₑ": {"in the ab plane": 0.14, "along c": 0.13}, "electron_density_of_states_mass_mₑ": 0.13, "effective_density_of_conduction_states_at_300_K_per_cm3": 1.2e+18, "conduction_bottom_at": "Γ", "distance_to_the_next_conduction_band_eV": 3.65, "hole_mass_mₑ": 3.3, "hole_masses_by_direction_mₑ": {"in the ab plane": 2.9, "along c": 5.0}, "hole_density_of_states_mass_mₑ": 5.1, "effective_density_of_valence_states_at_300_K_per_cm3": 2.9e+20, "valence_top_at": "near k = (0, 0, 0.78)", "distance_to_the_next_valence_band_eV": 0.0}, "ground_state": {"method": "r²SCAN", "program": "dft", "energy_above_hull_meV_per_atom": 22, "magnetic_order": "none"}, "notes_on_the_results": {"notes": ["The gap of these bands, 0.26 eV, is well under HSE06's with spin–orbit coupling, 1.10, so a light band's mass is probably too light."], "on_the_method": {"known_error": "We have no test on bands as narrow as its holes', whose masses depend strongly on the functional, and whose real carriers often hop as small polarons."}}, "run_times": {"this_property": ["r²SCAN single point with band energies, 2 runs (10 atoms, 196 k-points): 21 s (bands at 74 k-points) and 22 s (bands at 1 k-point) on 4 vCPUs (Intel Xeon).", "r²SCAN single point with band energies, 4 runs (10 atoms, 196 k-points): from 12 s (bands at 320 k-points) to 30 s (bands at 261 k-points) on 16 vCPUs (Intel Xeon), summing to 84 s.", "BoltzTraP2, band interpolation and Boltzmann transport (10 atoms, 5 bands, 586 irreducible k-points): 8 s on 4 vCPUs (AMD EPYC).", "Together these used 26 vCPU-minutes."]}}